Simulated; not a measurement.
{"title": "Dissociative adsorption, on bare Al(111): W(CO)₆ dissociates at its bond to CO", "sort": "dissociative adsorption", "process": "Steps of this sort occur in chemical vapour and atomic layer deposition. These molecules and this surface are one of many combinations that were calculated for comparison, and need not be a working process.", "equation": "W(CO)₆ → W(CO)₅* + CO*", "notation": "A star marks what is bound to the surface. CO is carbonyl.", "surface": "bare Al(111)", "molecules": ["W(CO)₆, hexacarbonyltungsten"], "series": [{"series": "on several surfaces: W(CO)₆ dissociates at its bond to CO", "what_changes": "the surface", "here": "bare Al(111)"}, {"series": "on bare Al(111): M(CO)₆ dissociates at its bond to CO", "what_changes": "the central atom M", "here": "W"}, {"series": "on bare Al(111): WL₆ dissociates at its bond to L", "what_changes": "the ligand L", "here": "CO"}, {"series": "on bare Al(111): W(CO)₆ loses one CO after another, the first as it arrives from the gas", "what_changes": "the number of ligands already lost", "here": 0}], "method": {"slab": "The slab was cut from the bulk crystal, with 4 atomic layers. The lowest 2 are held at the bulk's places. The cell has r²SCAN+rVV10's own lattice constants. For this record DFT relaxed all but the 32 held atoms of the slab's 64 (Al₆₄), in a periodic cell of 11.28 by 11.28 Å at 120° (1.10 nm²) that is 27.5 Å high.", "dft": "Plane-wave PAW DFT in our DFT code, with a cutoff of 540 eV (around which the plane waves fade out), a 3×3 mesh of k-points centred on Γ, Gaussian smearing of 0.2 eV and a dipole correction. Each gas is one molecule in a box, at the same cutoff. Structures were converged on r²SCAN+rVV10's own forces, to 0.03 eV/Å unless a doubt says otherwise, by our optimiser, in which a learned potential only chooses the next point. Each energy is then a single point with a search for lower electronic states, magnetic ones included. The values in rev-vdW-DF2 and RPBE are such single points on r²SCAN+rVV10's structures, and not those methods' own minima or saddles. RPBE has no dispersion term, so can put a state that dispersion binds, as it does a large adsorbed molecule, far too high.", "search": "Paths were searched with the potential PET-MAD (PET-MAD-S 1.6, learned from r²SCAN without spin), with D3(BJ) added. From 6 choices of reacting atoms it relaxed 224 poses with the bonds half made, tried to climb from 33 of them to saddles, and drove the bonds from 20 other starts, and found 26 paths, repeats included. The choices were of these sorts: over one Al atom; with the molecule's W brought to an Al atom bonded to nine Al, and its C to an Al atom bonded to nine Al; with only the ligand brought to an Al atom bonded to nine Al. A second learned potential made 165 further searches for saddles and relaxed 200 poses of the adsorbed gas. 6 of the lowest paths were then tried in DFT. The record gives one that runs downhill from the gas if there is one, and otherwise the lowest, preferring those without side reactions. Each saddle has a negative curvature in DFT, and was followed down on both sides. A lower path, or another reaction altogether, may exist. Any barrier between the gas and the path's start wasn't searched for in DFT.", "zero_point_terms": "They are harmonic, from the vibrations of 15 atoms at and around the reacting bonds, with all the others held. Each is for r²SCAN+rVV10's own states, and needn't suit a method whose value is between others.", "warnings": "The optimiser's points go through the program's interface for dynamics, which can warn of a trajectory's energy whenever the search jumps to an unrelated structure. A real change of electronic state at a given structure shows against its single point, and is then listed as a doubt."}, "known_errors": ["This sort of step missed our check against measurements. Against 10 barriers from the gas to the dissociation of H₂, CH₄ and NH₃ on elemental metals, derived from experiments, r²SCAN+rVV10 was off by 0.34 eV on average (55% of their mean size), and too low in 9. Of 24 differences over 0.3 eV between those cases, r²SCAN+rVV10 had the right sign in 24, and was off by 0.26 eV (35%) on average. Most of the references are for a rigid face, where ours relaxes. That of H₂ on Ru is on the way in from the gas, where ours is a later saddle. No precursor was checked.", "In 97 random steps of this kind, searched with one potential, a second search with twice the tries found a path more than 0.1 eV lower, or one with no barrier, in 16, where barriers averaged 0.9 eV. Three slower ones hadn't ended, and neither search can find a mechanism that wasn't among its routes.", "On our structures, mostly of non-metals, VASP's single points repeated 133 of r²SCAN+rVV10's barriers to 0.008 eV on average (1% of their mean size), and 159 reaction energies to 0.012 eV (1%). A finer k-mesh moved such values by under 0.01 eV on average (under 1%), and by 0.17 eV at most.", "Energies are electronic ones, extrapolated to no smearing, with no zero-point, thermal or entropy terms and no spin–orbit coupling. They hold for this slab and coverage, and the slab's size wasn't varied for this case."], "reacting_bonds": {"site_and_mechanism": "with the molecule's W brought to an Al atom bonded to nine Al, and its C to an Al atom bonded to nine Al", "bonds_to_break": ["W65–C66"], "pairs_that_the_search_drew_together": ["W65–Al51", "C66–Al52"]}, "outcome": "One saddle was found on the path.", "values": [{"quantity": "barrier", "definition": "The energy of the saddle less that of the adsorbed complex. The path itself starts 0.09 eV above the latter, and no barrier between those two was calculated.", "eV": {"r²SCAN+rVV10": 0.22, "rev-vdW-DF2": 0.21, "RPBE": 1.34}, "agreement": "The slab's 2 methods with dispersion span 0.01 eV, or 5% of r²SCAN+rVV10's value.", "zero_point_term_to_add_eV": {"r²SCAN+rVV10": -0.04}}, {"quantity": "saddle's energy from the gas", "definition": "The energy of the saddle less that of the reactants apart. It's negative where the saddle lies below the gas's level.", "eV": {"r²SCAN+rVV10": -0.14, "rev-vdW-DF2": -0.13, "RPBE": 1.53}, "agreement": "The slab's 2 methods with dispersion agree on the sign, and span 0.01 eV, or 7% of r²SCAN+rVV10's value. RPBE, without dispersion, has the opposite sign to r²SCAN+rVV10.", "zero_point_term_to_add_eV": {"r²SCAN+rVV10": -0.03}}, {"quantity": "reverse barrier", "definition": "The energy of the saddle less that of the path's end.", "eV": {"r²SCAN+rVV10": 0.05, "rev-vdW-DF2": 0.05, "RPBE": 0.1}, "agreement": "The slab's 2 methods with dispersion span 0.00 eV.", "zero_point_term_to_add_eV": {"r²SCAN+rVV10": 0.0}}, {"quantity": "largest rise", "definition": "Each method's own largest rise from one state to a later one, between the reactants and the products, among the states that it calculated. In r²SCAN+rVV10 it's from the adsorbed complex to the saddle.", "eV": {"r²SCAN+rVV10": 0.22, "rev-vdW-DF2": 0.21, "RPBE": 1.53}, "agreement": "The slab's 2 methods with dispersion span 0.01 eV, or 5% of r²SCAN+rVV10's value.", "zero_point_term_to_add_eV": {"r²SCAN+rVV10": -0.04}}, {"quantity": "adsorption energy", "definition": "The energy of the adsorbed complex less that of the reactants apart. It's negative where the gas binds, before it reacts. Only places near the reacting sites were searched.", "eV": {"r²SCAN+rVV10": -0.36, "rev-vdW-DF2": -0.33, "RPBE": 0.19}, "agreement": "The slab's 2 methods with dispersion agree on the sign, and span 0.03 eV, or 8% of r²SCAN+rVV10's value. RPBE, without dispersion, has the opposite sign to r²SCAN+rVV10.", "zero_point_term_to_add_eV": {"r²SCAN+rVV10": 0.0}}, {"quantity": "reaction energy", "definition": "The energy of the path's end less that of the reactants apart. It's negative where the step releases energy. The product is the minimum in which this path ends, and may not be the lowest.", "eV": {"r²SCAN+rVV10": -0.19, "rev-vdW-DF2": -0.17, "RPBE": 1.44}, "agreement": "The slab's 2 methods with dispersion agree on the sign, and span 0.02 eV, or 11% of r²SCAN+rVV10's value. RPBE, without dispersion, has the opposite sign to r²SCAN+rVV10.", "zero_point_term_to_add_eV": {"r²SCAN+rVV10": -0.03}}, {"quantity": "reaction energy to the lowest product found", "definition": "The same equation's energy, to the lowest product of a separate search over sites and conformers, which a learned potential proposed and DFT relaxed. No path to that product was calculated. This case's series take this value. Its route or site, before it relaxed: with the molecule's W brought to an Al atom bonded to nine Al, and its C to an Al atom bonded to nine Al. In it W65 is bonded to C74, C70, C76, C72, C66, Al61, Al62 and Al50; C68 is bonded to O69 and Al52.", "eV": {"r²SCAN+rVV10": -0.62, "rev-vdW-DF2": -0.6, "RPBE": 0.66}, "agreement": "The slab's 2 methods with dispersion agree on the sign, and span 0.02 eV, or 3% of r²SCAN+rVV10's value. RPBE, without dispersion, has the opposite sign to r²SCAN+rVV10."}], "rate_constants": {"about": "log₁₀ of rates in s⁻¹ over one saddle at one site, by harmonic transition-state theory. Each takes its method's energies, and r²SCAN+rVV10's quantum vibrations of the atoms that the zero-point terms cover, with those under 50 cm⁻¹ raised to that. The spread is that of the methods with dispersion. It isn't the whole error, since tunnelling, other paths, anharmonic motion and the other atoms' entropy are left out. None is given where a barrier is too low for the theory, or from a molecule that the method binds by under 3kT. They haven't been checked against measurements, and aren't rates of growth or etching.", "tables": [{"of": "From the gas over the saddle. It's for a free site and an ideal gas at 1 Torr, and holds while adsorbed molecules mostly desorb again. None is given where they would mostly fill the site.", "rates": [{"celsius": 100, "log10_per_second": {"r²SCAN+rVV10": 0.8, "rev-vdW-DF2": 0.6, "RPBE": -21.8}, "spread_in_decades": 0.2}, {"celsius": 200, "log10_per_second": {"r²SCAN+rVV10": 0.4, "rev-vdW-DF2": 0.2, "RPBE": -17.5}, "spread_in_decades": 0.2}, {"celsius": 300, "log10_per_second": {"r²SCAN+rVV10": 0.2, "rev-vdW-DF2": 0.0, "RPBE": -14.6}, "spread_in_decades": 0.2}, {"celsius": 400, "log10_per_second": {"r²SCAN+rVV10": 0.0, "rev-vdW-DF2": -0.1, "RPBE": -12.5}, "spread_in_decades": 0.1}]}, {"of": "From the adsorbed complex over the saddle. The molecule can desorb instead, so this doesn't rank gases by how readily they react.", "rates": [{"celsius": 100, "log10_per_second": {"r²SCAN+rVV10": 8.4, "rev-vdW-DF2": 8.6, "RPBE": null}, "spread_in_decades": 0.2}, {"celsius": 200, "log10_per_second": {"r²SCAN+rVV10": 8.8, "rev-vdW-DF2": 9.0, "RPBE": null}, "spread_in_decades": 0.2}, {"celsius": 300, "log10_per_second": {"r²SCAN+rVV10": 9.1, "rev-vdW-DF2": 9.2, "RPBE": null}, "spread_in_decades": 0.1}, {"celsius": 400, "log10_per_second": {"r²SCAN+rVV10": 9.3, "rev-vdW-DF2": 9.4, "RPBE": null}, "spread_in_decades": 0.1}]}, {"of": "Backwards from the path's end over the saddle.", "rates": [{"celsius": 100, "log10_per_second": {"r²SCAN+rVV10": 11.5, "rev-vdW-DF2": 11.5, "RPBE": 10.8}, "spread_in_decades": 0.0}, {"celsius": 200, "log10_per_second": {"r²SCAN+rVV10": 11.6, "rev-vdW-DF2": 11.6, "RPBE": 11.1}, "spread_in_decades": 0.0}, {"celsius": 300, "log10_per_second": {"r²SCAN+rVV10": 11.7, "rev-vdW-DF2": 11.7, "RPBE": 11.3}, "spread_in_decades": 0.0}, {"celsius": 400, "log10_per_second": {"r²SCAN+rVV10": 11.7, "rev-vdW-DF2": 11.7, "RPBE": 11.4}, "spread_in_decades": 0.0}]}]}, "states": {"about": "All of these are r²SCAN+rVV10's, unless a key names another method. An atom's number is its place in the cell, and a bonded neighbour is any atom within about 1.3 times the sum of the covalent radii, which at a saddle can be a mere contact. Energies count from the surface before the step, with any arriving gas far away. An imaginary wavenumber is from DFT's curvature along a direction that the optimiser's model gave, so its size is a lower limit. Stiff vibrations are the harmonic ones above 1300 cm⁻¹, of the atoms around the reacting bonds alone. Bader's charges are left out where their basins were doubtful, and on a slab with covalent bonds between like atoms, where their signs can mislead. Löwdin's are on another scale, and are too positive by the electrons that their orbitals miss, as their mean shows. Where a molecule has no bound empty level, its LUMO is a state of its box. The dipole is the whole cell's, and is positive where its positive end is on top.", "in_order": [{"state": "the surface before the step", "is": "a minimum", "bonded_neighbours_Å": {"Al51": "9 Al at 2.82 to 2.83", "Al52": "9 Al at 2.82 to 2.83"}, "loewdin_charges_e": {"Al51": 0.05, "Al52": 0.05, "mean of all atoms": 0.05}, "work_function_eV": 4.14, "dipole_e_Å": 0.0}, {"state": "the arriving gas", "is": "a molecule of WC₆O₆", "lengths_Å": {"W65–C66": 2.05}, "stiff_vibrations_per_cm": [2039, 2039, 2040, 2065, 2066, 2168], "bonded_neighbours_Å": {"W65": "C76 2.05, C68 2.05, C72 2.05, C70 2.05, C74 2.05, C66 2.05", "C66": "O67 1.14, W65 2.05"}, "bader_charges_e": {"W65": 1.63, "C66": 0.9}, "loewdin_charges_e": {"W65": 0.31, "C66": 0.25, "mean of all atoms": 0.07}, "homo_lumo_gap_eV": {"r²SCAN+rVV10": 3.86}}, {"state": "the adsorbed complex", "is": "a minimum off the path, the lowest that was found with the gas whole, which may lie at another site", "energy_eV": -0.36, "lengths_Å": {"W65–C66": 2.05, "O67–Al54": 3.36, "O71–Al60": 3.36}, "stiff_vibrations_per_cm": [2019, 2020, 2046, 2059, 2059, 2160], "bonded_neighbours_Å": {"Al54": "9 Al at 2.82 to 2.82", "Al60": "9 Al at 2.82 to 2.82", "W65": "C70 2.05, C74 2.05, C66 2.05, C76 2.05, C68 2.05, C72 2.05", "C66": "O67 1.14, W65 2.05", "O67": "C66 1.14", "O71": "C70 1.14"}, "loewdin_charges_e": {"Al54": 0.06, "Al60": 0.06, "W65": 0.32, "C66": 0.23, "O67": -0.14, "O71": -0.14, "mean of all atoms": 0.06}, "work_function_eV": 4.03, "dipole_e_Å": 0.06}, {"state": "the path's start", "is": "a minimum", "energy_eV": -0.27, "lengths_Å": {"W65–C66": 2.37, "W65–Al51": 3.15, "C66–Al52": 2.35}, "other_bonds_since_the_reactants": "Al51–C66, Al52–O67 and Al56–C66 formed"}, {"state": "the saddle", "is": "a saddle", "energy_eV": -0.14, "lengths_Å": {"W65–C66": 2.9, "W65–Al51": 3.09, "C66–Al52": 2.26}, "imaginary_wavenumber_per_cm": 21, "stiff_vibrations_per_cm": [1939, 1968, 2021, 2028, 2090], "bonded_neighbours_Å": {"Al51": "C66 2.02, 9 Al at 2.72 to 3.06, W65 3.09", "Al52": "O67 1.83, C66 2.26, 9 Al at 2.71 to 3.12", "W65": "C76 1.98, C68 2.04, C70 2.04, C74 2.06, C72 2.06, Al55 3.07, Al51 3.09, Al50 3.16", "C66": "O67 1.33, Al56 2.01, Al51 2.02, Al52 2.26"}, "loewdin_charges_e": {"Al51": 0.14, "Al52": 0.43, "W65": 0.44, "C66": -0.28, "mean of all atoms": 0.05}, "work_function_eV": 4.76, "dipole_e_Å": -0.4, "other_bonds_since_the_reactants": "Al50–W65, Al51–C66, Al52–O67, Al55–W65 and Al56–C66 formed"}, {"state": "the path's end", "is": "a minimum", "energy_eV": -0.19, "lengths_Å": {"W65–C66": 3.6, "W65–Al51": 3.21, "C66–Al52": 2.11}, "stiff_vibrations_per_cm": [1967, 1977, 2014, 2025, 2090], "bonded_neighbours_Å": {"Al51": "C66 2.01, 9 Al at 2.75 to 3.11, W65 3.21", "Al52": "O67 1.86, C66 2.11, 9 Al at 2.70 to 3.11", "W65": "C76 1.98, C70 2.04, C68 2.04, C74 2.06, C72 2.06, Al50 2.96, Al55 3.03, Al51 3.21", "C66": "O67 1.32, Al56 1.99, Al51 2.01, Al52 2.11"}, "loewdin_charges_e": {"Al51": 0.21, "Al52": 0.42, "W65": 0.38, "C66": -0.29, "mean of all atoms": 0.05}, "work_function_eV": 4.79, "dipole_e_Å": -0.42, "other_bonds_since_the_reactants": "Al50–W65, Al51–C66, Al52–O67, Al55–W65 and Al56–C66 formed"}]}, "structures": {"about": "Positions in Å of the reacting groups and the atoms that hold them, with the vacuum along +z. The slab is periodic in its plane, so two bonded atoms may be printed a cell apart. The minima and saddles are r²SCAN+rVV10's.", "the path's start": "Al50 4.24 -0.85 12.80; Al51 2.88 1.51 13.09; Al52 1.28 4.13 12.99; Al55 5.68 1.59 12.94; Al56 4.33 4.10 12.98; W65 4.03 1.96 16.00; C66 3.03 3.20 14.24; O67 1.90 3.87 14.64; C68 6.05 2.11 15.85; O69 7.20 2.19 15.98; C70 4.13 -0.07 15.85; O71 4.20 -1.22 15.95; C72 4.00 3.95 16.52; O73 4.00 5.04 16.84; C74 2.03 1.73 16.45; O75 0.95 1.56 16.76; C76 4.40 1.59 17.92; O77 4.58 1.39 19.03", "the saddle": "Al50 4.24 -0.80 13.06; Al51 2.82 1.51 12.94; Al52 1.25 4.14 13.04; Al55 5.70 1.60 12.96; Al56 4.37 4.11 12.94; W65 4.27 1.05 15.62; C66 3.01 3.16 14.08; O67 1.98 3.76 14.68; C68 6.30 1.13 15.72; O69 7.42 1.15 15.98; C70 4.37 -0.98 15.71; O71 4.45 -2.09 16.06; C72 4.33 3.05 16.14; O73 4.44 4.09 16.61; C74 2.24 0.98 15.93; O75 1.14 0.95 16.24; C76 4.41 0.79 17.58; O77 4.49 0.63 18.71", "the path's end": "Al50 4.26 -0.86 13.05; Al51 2.85 1.50 13.07; Al52 1.24 4.16 13.01; Al55 5.69 1.57 13.05; Al56 4.35 4.12 12.93; W65 4.51 0.53 15.65; C66 2.89 3.28 13.99; O67 1.94 3.86 14.71; C68 6.49 0.06 15.82; O69 7.58 -0.20 16.07; C70 4.06 -1.45 15.78; O71 3.82 -2.55 16.04; C72 5.02 2.50 15.95; O73 5.33 3.55 16.29; C74 2.52 0.98 15.89; O75 1.44 1.22 16.20; C76 4.53 0.42 17.63; O77 4.54 0.34 18.77"}, "run_times": ["search for the step's paths with the learned potential PET-MAD and D3(BJ) (77 atoms): 2,920 s on 16 vCPUs (AMD EPYC).", "first guesses at the step's saddles with the learned potential PET-MAD and D3(BJ) (77 atoms): 268 s on 16 vCPUs (Intel Xeon).", "searches for saddles and their ends with a learned potential, and not DFT, 3 runs (77 atoms): 33 to 159 s each on one shared H100.", "turning groups about their bonds, with no energies: 3 s on 4 vCPUs (AMD EPYC).", "relaxations with a learned potential, and not DFT, 2 runs (77 atoms): 35 to 62 s each on one shared H100.", "checks of the proposed structures with the learned potential PET-MAD and D3(BJ), 2 runs (77 atoms): 19 to 205 s each on 8 vCPUs (AMD EPYC).", "r²SCAN+rVV10 relaxation in our DFT code, with the learned potential PET-MAD choosing the steps, 9 runs (64 to 77 atoms): 46 to 295 s each on 16 vCPUs (AMD EPYC, Intel Xeon).", "r²SCAN+rVV10 single point in our DFT code, with a search for lower electronic states, 12 runs (64 to 77 atoms): 150 to 745 s each on 16 vCPUs (AMD EPYC, Intel Xeon).", "r²SCAN+rVV10 relaxation of a molecule in our DFT code, with the learned potential PET-MAD choosing the steps, 2 runs (13 atoms): 105 to 215 s each on 8 vCPUs (AMD EPYC).", "r²SCAN+rVV10 single point of a molecule in our DFT code, with a search for lower electronic states (13 atoms): 50 s on 8 vCPUs (AMD EPYC).", "r²SCAN+rVV10 search for saddles and their ends in our DFT code, with the learned potential PET-MAD choosing the steps (77 atoms): 3,589 s on 16 vCPUs (AMD EPYC).", "search for the lowest product with the learned potential PET-MAD and D3(BJ) (77 atoms): 259 s on 16 vCPUs (Intel Xeon).", "rev-vdW-DF2 single point in our DFT code, with a search for lower electronic states, 2 runs (64 to 77 atoms): 119 to 201 s each on 16 vCPUs (AMD EPYC, Intel Xeon 6975P-C).", "RPBE single point in our DFT code, with a search for lower electronic states, 2 runs (64 to 77 atoms): 81 to 133 s each on 16 vCPUs (AMD EPYC).", "rev-vdW-DF2 single point of a molecule in our DFT code, with a search for lower electronic states (13 atoms): 41 s on 8 vCPUs (AMD EPYC).", "RPBE single point of a molecule in our DFT code, with a search for lower electronic states (13 atoms): 24 s on 8 vCPUs (AMD EPYC).", "rev-vdW-DF2 single points on 3 structures in our DFT code, with a search for lower electronic states (77 atoms): 1,168 s on 16 vCPUs (Intel Xeon).", "RPBE single points on 3 structures in our DFT code, with a search for lower electronic states (77 atoms): 755 s on 16 vCPUs (Intel Xeon).", "r²SCAN+rVV10 force constants by finite differences in our DFT code, 4 runs (64 to 77 atoms): 168 to 2,325 s each on 16 vCPUs (AMD EPYC, Intel Xeon).", "r²SCAN+rVV10 force constants by finite differences in our DFT code (13 atoms): 570 s on 8 vCPUs (AMD EPYC)."]}